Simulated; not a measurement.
{"material": "amorphous SiO₂/largely crystalline HfO₂ with an oxide layer of U, at 3.6×10¹⁴ cations/cm²", "family": "thinner and thicker dipole layers between amorphous silica and largely crystalline hafnia", "design": {"dopant": "U", "codopant": null, "share": 50, "cations": 4}, "added_cations_1e14_per_cm2": {"U": 3.63}, "method": "Learned potentials made this structure. NEP89 quenched the two films, and PET-MAD relaxed them, and then, with every mass set to 25 u, melted the middle of the stack at 5000 K, held it at 3200 K for 4.5 ps, cooled it to 1400 K in 9 ps and then to 100 K, and relaxed it. r²SCAN at 500 eV (PAW, Γ point, dipole correction) then relaxed it for up to 12 steps, towards 0.12 eV/Å. Atoms tagged 0 stayed where the potentials put them, and those tagged 2 moved as one body. The undoped stacks' and crystalline oxides' values were calculated beforehand in the DFT code, with the same PAW files. A threshold shift is the vacuum step of a blank, which is the same stack with a layer of HfO₂, less this stack's. The blank's layer has as many cations as this one. What HSE06 adds to the blank is taken from a blank with eight. No cell was tested for whether bonds still join the silica to the hafnia.", "check_against_measurements": "At this dose the method failed its check. With La, Al and Y, mean shifts from the blank were 0.165 V off, where predicting no shift gives 0.166, though the three came out in the measured order. From the stack with no layer, which wasn't the check's zero, they were 0.05 V off. The measured values were interpolated or scaled from other doses, and the other elements and quantities are unchecked at this one. No measured shift was compared for U.", "limits": "There is no silicon channel, gate metal or fixed charge, and the layer was put at the interface by hand. The potentials have no explicit long-range electrostatics. PET-MAD's energies favour large dipoles more than r²SCAN's do, so it probably exaggerates differences between layers. The slab's free faces can set its gap. The melt's height is fixed by an assumed volume for each oxide, which the added thickness mostly repeats.", "note": "This is one small glass. Its step scatters from glass to glass by 0.6 to 1.2 V, depending on the layer, so only the mean of many is a prediction. A state's shares are as the DFT code divides it among the atoms, and another division would give other shares.", "zero_of_the_shifts": "The blank only adds HfO₂ to HfO₂, which should shift nothing, yet its vacuum step lies 0.21 ± 0.05 V from that of the stack with no layer, for an unknown cause. So the zero of these shifts is unsure by about that much, and those from the blank were mostly more negative than the measured ones.", "threshold_shift_of_all_cells_V": {"mean": -0.295, "standard_error": 0.068, "cells": 122, "mean_from_the_stack_with_no_layer": -0.094}, "r2SCAN": {"vacuum_step_hafnia_less_silica_eV": -2.015, "slab_gap_eV": 1.594, "highest_filled_state_shares": {"O": 0.95, "Si": 0.0, "Hf": 0.05, "U": 0.0}, "lowest_empty_state_shares": {"O": 0.08, "Si": 0.0, "Hf": 0.0, "U": 0.91}, "threshold_shift_V": 1.098, "largest_force_left_eV_per_angstrom": 0.864, "dopants": {"U": {"effective_coordination_number": 4.57, "oxygen_bond_angstrom": 2.025, "share_of_its_oxygens_on_Si": 0.16, "share_of_its_oxygens_on_Hf": 0.68}}, "Si_O_Si_bridges": 42, "oxygens_on_one_Si": 12, "O_O_bonds": 0}, "structure_from_the_learned_potentials": {"cell_angstrom": [10.5, 10.5, 29.0], "elements": "O Si O O O O O O Si Si O O O Si O O O Si O O Si O O O Si Si O Si Si Si Si O O O O O O Si Si O Si O Si O O O O O Si Si O O O Si O O O Si O O Si O Si O O Si Si O O O O O Hf O O O Hf O O O O O O O O O Hf O Hf O O O O O O O Hf O O O O O Hf O Hf O O O Hf O Hf Hf Hf O O O Hf O Hf Hf O O O Hf Hf O Hf O Hf O O Hf O O O Hf O Hf Hf Hf O Hf O O O O O O O U O O O O O U U O U O", "tags": "1100001100011111010100011011000110001000100101011100010010010101011010002121112222112222121221221112211112122222121211112112212221221111121221111111111111111111", "positions_angstrom": [[9.279, 0.974, 17.454], [0.817, 1.081, 9.538], [7.84, 9.416, 5.91], [8.157, 5.403, 7.7], [1.144, 0.239, 6.157], [3.814, 4.537, 5.898], [6.488, 8.345, 10.434], [6.928, 0.737, 9.882], [5.002, 1.686, 6.433], [2.759, 5.348, 6.86], [5.724, 2.92, 5.687], [4.493, 1.397, 12.428], [4.718, 10.15, 10.428], [4.634, 10.342, 12.049], [7.712, 6.282, 11.306], [5.616, 6.695, 12.699], [7.448, 3.324, 9.208], [9.117, 5.524, 11.427], [1.737, 1.59, 8.279], [0.886, 8.86, 12.42], [8.158, 5.497, 6.072], [0.932, 2.723, 5.959], [3.029, 6.828, 6.279], [9.461, 5.028, 9.928], [10.007, 8.213, 11.944], [9.995, 9.21, 8.963], [9.719, 8.607, 10.403], [0.476, 2.16, 12.262], [6.322, 9.556, 6.476], [4.019, 7.942, 6.894], [8.679, 4.283, 8.75], [5.36, 5.878, 10.224], [10.164, 6.614, 12.003], [1.177, 5.092, 6.759], [6.14, 9.698, 8.094], [0.122, 8.522, 5.914], [1.44, 0.946, 12.803], [4.744, 5.787, 8.756], [5.435, 4.437, 6.141], [9.903, 0.354, 9.012], [6.237, 6.877, 11.198], [5.652, 0.36, 5.816], [0.051, 3.935, 6.537], [1.899, 8.109, 16.802], [9.838, 3.474, 7.932], [5.201, 2.788, 10.334], [8.956, 8.503, 7.95], [1.65, 10.468, 10.422], [1.815, 10.09, 12.004], [6.298, 2.167, 9.328], [4.578, 7.365, 8.331], [5.369, 8.294, 6.063], [9.338, 4.465, 5.583], [6.633, 1.042, 15.669], [8.583, 6.984, 5.672], [2.973, 9.179, 6.804], [0.511, 2.254, 10.622], [1.333, 9.26, 6.761], [5.412, 1.902, 7.978], [1.126, 3.48, 12.962], [9.041, 8.372, 6.328], [7.54, 4.865, 14.45], [1.845, 1.586, 6.66], [8.852, 8.824, 12.892], [5.596, 4.886, 7.704], [5.058, 2.83, 11.943], [6.12, 9.779, 9.708], [3.397, 1.702, 6.25], [3.917, 3.91, 12.34], [3.217, 5.222, 8.443], [0.969, 8.95, 8.318], [6.674, 5.241, 5.443], [6.429, 7.837, 23.131], [3.273, 9.601, 12.462], [10.385, 6.098, 23.504], [9.53, 1.772, 12.815], [2.878, 9.593, 17.971], [9.759, 2.943, 15.427], [2.327, 9.594, 23.552], [5.132, 9.586, 23.501], [2.646, 4.339, 21.728], [10.426, 4.35, 21.541], [0.766, 3.141, 17.984], [4.021, 6.494, 15.454], [2.328, 6.088, 23.546], [7.902, 0.84, 21.74], [6.428, 0.837, 23.128], [7.574, 9.59, 23.557], [7.864, 6.307, 18.117], [10.432, 0.841, 21.544], [3.884, 6.123, 19.887], [10.378, 2.601, 23.495], [2.652, 0.839, 21.736], [4.743, 4.032, 14.921], [5.182, 7.831, 21.543], [7.904, 7.844, 21.747], [8.179, 3.047, 13.569], [2.489, 2.671, 15.386], [5.892, 9.701, 12.824], [5.175, 4.336, 21.535], [2.322, 2.593, 23.546], [1.68, 5.227, 15.839], [8.266, 9.66, 18.035], [9.201, 2.756, 19.9], [4.255, 2.625, 16.271], [10.434, 7.855, 21.552], [9.209, 9.379, 19.817], [7.898, 4.345, 21.734], [3.766, 6.088, 22.018], [7.569, 2.59, 23.546], [9.016, 6.094, 22.031], [1.178, 4.342, 23.124], [7.398, 9.446, 13.987], [5.181, 0.833, 21.54], [9.315, 7.824, 17.724], [5.131, 6.082, 23.496], [5.169, 1.073, 19.439], [6.881, 8.214, 18.488], [5.243, 7.669, 19.476], [0.058, 7.863, 19.403], [5.127, 2.589, 23.493], [1.551, 0.424, 16.882], [1.124, 6.054, 18.71], [1.184, 7.844, 23.134], [1.178, 0.843, 23.129], [6.794, 2.378, 16.576], [3.767, 9.59, 22.023], [7.574, 6.087, 23.555], [9.012, 2.594, 22.021], [6.381, 5.877, 19.427], [10.384, 9.602, 23.515], [3.762, 2.59, 22.017], [6.934, 7.751, 14.874], [9.114, 4.267, 12.375], [4.012, 0.94, 17.81], [8.032, 2.44, 18.284], [7.041, 0.563, 18.848], [6.424, 4.338, 23.123], [10.35, 4.377, 19.3], [9.02, 9.594, 22.035], [2.652, 7.842, 21.739], [4.899, 4.372, 19.412], [4.073, 7.886, 17.866], [9.252, 6.151, 19.868], [5.056, 1.043, 15.354], [1.569, 9.143, 19.288], [7.218, 10.079, 16.166], [3.92, 2.632, 19.96], [6.535, 5.806, 16.733], [5.979, 5.962, 14.753], [8.764, 4.422, 17.972], [6.491, 3.118, 12.592], [4.307, 9.629, 19.759], [7.514, 1.096, 14.297], [2.429, 6.109, 13.138], [2.666, 4.5, 13.899], [2.707, 6.318, 17.091], [3.942, 4.322, 17.606], [0.508, 1.906, 16.326], [6.293, 2.931, 19.162]]}, "structure_after_r2SCAN": {"cell_angstrom": [10.5, 10.5, 29.0], "elements": "O Si O O O O O O Si Si O O O Si O O O Si O O Si O O O Si Si O Si Si Si Si O O O O O O Si Si O Si O Si O O O O O Si Si O O O Si O O O Si O O Si O Si O O Si Si O O O O O Hf O O O Hf O O O O O O O O O Hf O Hf O O O O O O O Hf O O O O O Hf O Hf O O O Hf O Hf Hf Hf O O O Hf O Hf Hf O O O Hf Hf O Hf O Hf O O Hf O O O Hf O Hf Hf Hf O Hf O O O O O O O U O O O O O U U O U O", "tags": "1100001100011111010100011011000110001000100101011100010010010101011010002121112222112222121221221112211112122222121211112112212221221111121221111111111111111111", "positions_angstrom": [[8.969, 1.693, 16.989], [0.755, 1.15, 9.555], [7.84, 9.416, 5.91], [8.157, 5.403, 7.7], [1.144, 0.239, 6.157], [3.814, 4.537, 5.898], [6.538, 8.455, 10.378], [6.837, 0.808, 9.933], [5.002, 1.686, 6.433], [2.759, 5.348, 6.86], [5.724, 2.92, 5.687], [4.474, 1.508, 12.275], [4.632, 10.134, 10.382], [4.524, 10.436, 11.978], [7.684, 6.371, 11.275], [5.554, 7.04, 12.564], [7.448, 3.324, 9.208], [9.075, 5.601, 11.38], [1.737, 1.59, 8.279], [0.76, 9.02, 12.482], [8.158, 5.497, 6.072], [0.932, 2.723, 5.959], [3.029, 6.828, 6.279], [9.463, 5.104, 9.897], [9.94, 8.281, 11.963], [9.995, 9.21, 8.963], [9.739, 8.586, 10.396], [0.391, 2.353, 12.358], [6.322, 9.556, 6.476], [4.019, 7.942, 6.894], [8.679, 4.283, 8.75], [5.371, 5.923, 10.22], [10.079, 6.667, 12.099], [1.177, 5.092, 6.759], [6.14, 9.698, 8.094], [0.122, 8.522, 5.914], [1.36, 1.118, 12.813], [4.744, 5.787, 8.756], [5.435, 4.437, 6.141], [9.903, 0.354, 9.012], [6.245, 7.006, 11.075], [5.652, 0.36, 5.816], [0.051, 3.935, 6.537], [1.538, 8.762, 16.276], [9.838, 3.474, 7.932], [5.158, 2.942, 10.248], [8.956, 8.503, 7.95], [1.611, 10.579, 10.457], [1.708, 10.236, 12.043], [6.257, 2.229, 9.314], [4.578, 7.365, 8.331], [5.369, 8.294, 6.063], [9.338, 4.465, 5.583], [6.337, 1.509, 15.096], [8.583, 6.984, 5.672], [2.973, 9.179, 6.804], [0.246, 2.227, 10.721], [1.333, 9.26, 6.761], [5.412, 1.902, 7.978], [1.044, 3.777, 12.754], [9.041, 8.372, 6.328], [7.351, 5.329, 14.292], [1.845, 1.586, 6.66], [8.723, 8.914, 12.815], [5.596, 4.886, 7.704], [4.899, 3.009, 11.836], [6.068, 9.856, 9.681], [3.397, 1.702, 6.25], [3.652, 4.004, 12.142], [3.217, 5.222, 8.443], [0.969, 8.95, 8.318], [6.674, 5.241, 5.443], [6.049, 8.641, 22.641], [3.168, 9.756, 12.485], [10.005, 6.903, 23.014], [9.719, 2.17, 13.468], [2.5, 10.316, 17.448], [9.361, 3.81, 15.389], [1.947, 10.399, 23.061], [4.752, 10.39, 23.01], [2.266, 5.144, 21.237], [10.046, 5.154, 21.051], [0.379, 3.816, 17.587], [3.718, 7.017, 14.992], [1.948, 6.893, 23.055], [7.522, 1.644, 21.25], [6.048, 1.642, 22.637], [7.194, 10.395, 23.067], [7.491, 7.14, 17.638], [10.052, 1.646, 21.054], [3.516, 6.91, 19.368], [9.998, 3.406, 23.005], [2.272, 1.644, 21.246], [4.53, 4.599, 14.6], [4.802, 8.636, 21.052], [7.524, 8.649, 21.256], [7.908, 3.422, 13.619], [2.279, 3.404, 15.18], [5.727, 9.756, 12.816], [4.795, 5.14, 21.045], [1.942, 3.398, 23.056], [1.344, 5.987, 15.307], [7.929, 10.467, 17.666], [8.677, 3.576, 19.364], [4.051, 3.298, 16.035], [10.054, 8.66, 21.061], [8.878, 10.179, 19.393], [7.518, 5.15, 21.244], [3.386, 6.893, 21.528], [7.189, 3.395, 23.056], [8.636, 6.899, 21.54], [0.798, 5.147, 22.634], [7.305, 9.664, 13.873], [4.801, 1.637, 21.05], [8.973, 8.661, 17.279], [4.751, 6.886, 23.006], [4.794, 1.827, 18.964], [6.523, 9.011, 18.076], [4.862, 8.462, 19.005], [-0.301, 8.616, 18.936], [4.747, 3.394, 23.003], [1.153, 1.058, 16.347], [0.705, 6.806, 18.236], [0.804, 8.649, 22.644], [0.798, 1.648, 22.639], [6.874, 2.962, 15.657], [3.387, 10.394, 21.533], [7.194, 6.892, 23.065], [8.632, 3.399, 21.531], [6.056, 6.694, 19.03], [10.004, 10.407, 23.025], [3.382, 3.394, 21.526], [6.967, 8.071, 15.039], [8.954, 4.262, 12.234], [3.559, 1.67, 17.392], [7.703, 3.264, 17.605], [6.696, 1.443, 18.383], [6.044, 5.143, 22.633], [9.946, 5.152, 18.823], [8.64, 10.399, 21.545], [2.272, 8.646, 21.249], [4.593, 5.208, 18.883], [3.727, 8.644, 17.342], [8.832, 6.962, 19.371], [4.746, 1.663, 15.078], [1.24, 9.857, 18.788], [6.874, 10.632, 15.806], [3.676, 3.446, 19.484], [5.994, 6.221, 16.56], [5.764, 6.435, 14.556], [8.408, 5.27, 17.477], [6.227, 3.503, 12.596], [3.946, 10.403, 19.265], [7.244, 1.322, 13.736], [2.458, 6.438, 12.473], [2.517, 5.017, 13.548], [2.351, 7.018, 16.631], [3.407, 5.186, 17.198], [0.178, 2.62, 15.876], [5.665, 3.68, 17.928]]}, "run_times": ["melt and quench of 2 cells with the learned potential PET-MAD, 64 runs (160 atoms): 1,976 to 4,891 s each on 4 vCPUs (AMD EPYC, Intel Xeon).", "r²SCAN relaxation, 128 runs (160 atoms): 357 to 4,882 s each on 16 vCPUs (AMD EPYC, Intel Xeon).", "HSE06 single point, 4 runs (160 atoms): 571 to 777 s each on 16 vCPUs (AMD EPYC)."]}